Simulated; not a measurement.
{"formula": "PdAu2F8", "space_group": "P2_1/c", "property": "relaxed structure and formation energy", "method": {"name": "r²SCAN", "program": "our DFT code", "known_error": "On oxides and halides in our tests, it missed measured formation enthalpies by 0.07 eV per atom and volumes by 1% on average. Its competing phases and elements may have used any of our builds. Put on one zero, their energies agreed within 0.13 meV per atom in nine of ten, but about one magnetic run in fifty ended in another state."}, "notes": ["DFT took every step of the relaxation. No distortion of lower symmetry was looked for, except any that an order of spins or orbitals brings, so the crystal may be unstable against one.", "The values with spin–orbit coupling rest on a further run, with no atom moved and the spins started along c. All the others leave it out. In our tests on six compounds, our DFT code and VASP differed by 0.01 eV per atom on average in the coupling's effect on the formation energy.", "The hull is built from a list of measured and predicted phases of these elements, in the same method. Most of those were relaxed by a learned potential and then loosely by DFT, which in a few left the potential's cell as it was.", "In our tests the cohesive energies of 22 transition metals missed by 0.4 eV per atom on average, and a compound carries its elements' errors in proportion.", "A label such as F1 counts that element's sites, in the structure's order.", "The formation energy is relative to fcc Pd (ferromagnetic in r²SCAN, unlike the real metal; the moments lower that metal by about 10 meV per Pd atom), fcc Au and F₂ molecules.", "Our list of phases has no other structure of this formula, so none was compared.", "r²SCAN can choose the wrong magnetic order, or give one to a crystal that really has none."], "caution": "Some of these results are doubtful; see the notes after them.", "values": {"formation_energy_eV_per_atom": -1.274, "energy_above_hull_meV_per_atom": 0, "cohesive_energy_eV_per_atom": 2.91, "band_gap_eV": 1.72, "gap_is_direct": false, "least_direct_gap_eV": 1.76, "density_g_per_cm3": 6.86, "volume_Å3_per_atom": 14.36, "magnetic_order": "antiferromagnetic", "kind_of_order_is_decided_in_this_method": true, "net_moment_μB_per_formula_unit": 0.0, "formation_energy_with_spin_orbit_eV_per_atom": -1.295, "band_gap_with_spin_orbit_eV": 1.66, "dimensions_of_bonding": 3, "is_polar": false, "nearest_neighbours_Å": {"Au–F": 1.91, "Pd–F": 2.15}, "neighbours": {"Pd": "6 F (2 at 2.15 and 4 at 2.18 Å) [PdF₆ octahedron, angles 82 to 98°]", "Au": "4 F (1 at 1.91, 2 at 1.95 and 1 at 1.96 Å) [AuF₄ square]", "F1": "1 Au at 1.96 Å and 1 Pd at 2.15 Å (Au–F–Pd 135°)", "F2": "1 Au at 1.95 Å and 1 Pd at 2.18 Å (Au–F–Pd 124°)", "F3": "1 Au at 1.95 Å and 1 Pd at 2.18 Å (Au–F–Pd 123°)", "F4": "1 Au at 1.91 Å"}, "shortest_distances_of_other_pairs_Å": {"Pd–Au": 3.63}, "lowest_mixture_of_other_formulas": [{"formula": "Au3F8", "space_group": "P2_1/c", "share_of_atoms": 0.625, "formation_energy_eV_per_atom": -1.132, "structure_is_from": "the Materials Project"}, {"formula": "PdF3", "space_group": "R-3", "share_of_atoms": 0.364, "formation_energy_eV_per_atom": -1.483, "structure_is_from": "our own calculations"}, {"formula": "Au", "share_of_atoms": 0.011}], "energy_above_that_mixture_meV_per_atom": -27}, "measured": ["Measured at an unlisted temperature: a = 5.206 Å, b = 10.972 Å, c = 7.609 Å and β = 133.00° (Bialowons and Müller, Zeitschrift für anorganische und allgemeine Chemie, 1997; COD 1510405). The relaxed volume is 0.6% smaller. In the measured cell, the relaxed fractional coordinates put every atom within 0.05 Å of its measured place.", "Measured: volume 14.45 Å³/atom (diffraction)."], "structure": {"cell": {"a": 5.193, "b": 10.935, "c": 7.656, "beta": 133.37}, "sites": [["Pd", "2a", 0, 0, 0], ["Au", "4e", 0.2522, 0.186, 0.5172], ["F", "4e", 0.0662, 0.6027, 0.2943], ["F", "4e", 0.0681, 0.1553, 0.857], ["F", "4e", 0.4424, 0.0284, 0.6785], ["F", "4e", 0.455, 0.7293, 0.182]], "relaxed_in": "r²SCAN", "before_relaxation": {"source": "a measured one from the Crystallography Open Database", "space_group": "P2_1/c", "cell": {"a": 5.206, "b": 10.972, "c": 7.609, "beta": 133}, "sites": [["Pd", "2a", 0, 0, 0], ["Au", "4e", 0.2564, 0.187, 0.5207], ["F", "4e", 0.0543, 0.6044, 0.2883], ["F", "4e", 0.0747, 0.1564, 0.8617], ["F", "4e", 0.4449, 0.0307, 0.6819], ["F", "4e", 0.4538, 0.7291, 0.1808]]}}, "notes_on_the_results": {"notes": ["Through its 6 F, Pd shares corners with 6 Au. Through its 4 F, Au shares corners with 3 Pd.", "Started from a learned potential's guess instead, DFT relaxes the crystal into another form, which isn't clearly lower.", "The band gap is indirect, from Γ to the zone-boundary point k = (0.5, 0.5, −1). The least direct gap lies at the zone-boundary point k = (0.5, 0.5, −1). Here k is in the reciprocal axes of the conventional cell.", "Without a U, the gap in r²SCAN of a compound with moments on an open d shell can be several times too narrow."]}, "run_times": {"relaxation_and_ground_state": ["The learned potential PET-MAD, first guess at the structure, which DFT may not use (22 atoms): 15 s on 4 vCPUs (Intel Xeon).", "Our DFT code, r²SCAN single point, 5 runs (22 atoms): from 13 s (36 k-points, light settings) to 54 s (30 k-points, spin-polarised) on 4 vCPUs, summing to 2.2 min.", "Our DFT code, r²SCAN single point, 10 runs: from 12 s (22 atoms, 128 k-points) to 36 s (22 atoms, 128 k-points, spin-polarised) on 16 vCPUs, summing to 3.4 min.", "Our DFT code, r²SCAN relaxation, 4 runs (22 atoms): from 14 s (36 k-points, spin-polarised, 5 steps) to 25 s (64 k-points, 9 steps) on 16 vCPUs (AMD EPYC), summing to 69 s.", "Our DFT code, r²SCAN single point with band energies, 4 runs (22 atoms, spin-polarised): from 10 s (18 k-points, bands at 11 k-points) to 47 s (128 k-points, bands at 139 k-points) on 16 vCPUs (AMD EPYC), summing to 2.1 min.", "Our DFT code, r²SCAN+SOC single point with band energies (22 atoms, 18 k-points, bands at 11 k-points): 95 s on 16 vCPUs (AMD EPYC).", "Together these used 2.4 vCPU-hours."]}}